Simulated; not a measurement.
{"formula": "Ca2SnSbN", "space_group": "P4/mmm", "property": "Mössbauer parameters", "of": {"nucleus": "119Sn"}, "method": {"name": "r²SCAN", "program": "dft", "known_error": "In our tests its isomer shifts missed 27 measured ones by 0.12 mm/s on average, and its splittings were typically a quarter off, and too large for tin(II)."}, "notes": ["The parameters are for atoms at rest. Velocities are for the γ ray of 23.87 keV. The splitting has the sign of eQVzz, for the excited level's tabulated quadrupole moment Q of −132 mb (Stone, IAEA, INDC(NDS)-0833, 2021).", "The isomer shift is against CaSnO₃ or SnO₂, from the density at the nucleus by a straight line that is fitted to the measured shifts of 27 sites. How well it ranks similar crystals hasn't been tested.", "Spin–orbit coupling is left out, which can move the gradients at and beside Sn and Sb. In our tests it moved some heavy elements' by next to nothing, and Bi's in Bi₂Se₃ by over half."], "values": {"sites": {"Sn": {"isomer_shift_mm_per_s": 2.6, "quadrupole_splitting_mm_per_s": 0.44, "Vzz_1e21_V_per_m2": -5.29, "asymmetry": 0, "Vzz_axis": "along c (towards a neighbouring N)"}}}, "structure": {"cell": {"a": 4.916, "c": 4.636}, "sites": [["Ca", "2e", 0, 0.5, 0.5], ["Sn", "1a", 0, 0, 0], ["Sb", "1c", 0.5, 0.5, 0], ["N", "1b", 0, 0, 0.5]], "relaxed_in": "r²SCAN", "starting_structure": "a calculated one from the Alexandria database"}, "ground_state": {"method": "r²SCAN", "program": "dft", "energy_above_hull_meV_per_atom": 123, "magnetic_order": "none"}, "notes_on_the_results": {"notes": ["By Löwdin's projections, Sn's valence shell holds 1.52 s and 2.22 p electrons, of which the p orbital along the axis of Vzz holds 0.62 electrons, and the two across it 0.80 each on average. These counts move charge from anions to cations, so they compare only between sites with like neighbours, and to about 0.03 electron. In our tests an imbalance of under 0.2 electron followed the gradient poorly. In a few test crystals an s electron was worth about +3.6 mm/s of shift, and a p electron −0.4."]}, "run_times": {"this_property": ["r²SCAN single point with electric field gradients, 2 runs (5 atoms): 27 s (1,620 k-points) and 47 s (3,528 k-points) on 4 vCPUs (Intel Xeon).", "r²SCAN single point (5 atoms, 768 k-points): 19 s on 4 vCPUs (Intel Xeon).", "Together these used 6.2 vCPU-minutes."]}}